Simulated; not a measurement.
{"title": "A matched pair for the selective deposition of Mo: Mo(MeCp)(CO)₂(NO), with no inhibitor, on TiN(100) and on SiO₂", "precursor": "Mo(MeCp)(CO)₂(NO) [dicarbonyl(methylcyclopentadienyl)(nitrosyl)molybdenum]", "co-reactant": "H₂ [hydrogen]", "series": ["Selective deposition: Mo(MeCp)(CO)₂(NO) [dicarbonyl(methylcyclopentadienyl)(nitrosyl)molybdenum], with no inhibitor, on two surfaces. The first is each member in turn, and the second is amorphous SiO₂ with 4.1 OH per nm²", "Selective deposition: each precursor, with no inhibitor, on two surfaces. The first is bare TiN(100), and the second is amorphous SiO₂ with 4.1 OH per nm²"], "method": "Plane-wave PAW DFT, on periodic slabs. Learned potentials quenched any glass and proposed the poses and paths, and r²SCAN+rVV10 refined the lowest, so it gives the structures, bond lengths and charges. The other functionals' energies are single points on those structures, with hybrids only where the slab has a gap. A lower pose or path may exist, and only a few sorts of first reaction were searched.", "known_errors": "Such calculations failed our test of whether they predict a measured selectivity. A kinetic rule, which we fixed beforehand, turned their energies into a call of growth on one surface, on the other, or with no selectivity. It was right for 22 of 50 published cases (44%), where always saying “no selectivity” is right for 25. Of the 25 selective cases it got 6 and had 3 backwards, and it called 9 of the other 25 selective. Where all the functionals agreed it was right for 19 of 38. On 24 further cases it got 11, as does that same guess. This tests the slabs, the energies and that rule together, and says nothing of any one energy's accuracy. The simpler comparisons of rates that are given here weren't tested themselves, and neither they nor the methods' agreement should be read as a forecast of whether or where a film grows. Each surface is one small, ideal patch, which is taken to stay as it is. A rate is that of the most reactive site that was found, however scarce, so a face with few such sites can seem as reactive as one with many. Steps, grain boundaries, dirt, later reactions, the precursor's decomposition in the gas and the growth of nuclei are left out, so a ratio of first steps' rates isn't a film's selectivity. This method's transition states missed our check against measurements: r²SCAN+rVV10 put 18 of 19, mostly of small molecules on silicon and metals, lower against the gas than experiments do, and was off by 0.38 eV on average (76% of their mean size, or 3.7 decades in a rate at 250 °C), and rev-vdW-DF2 by 0.30 eV (59%). A second check judged r²SCAN+rVV10's mean errors by pass marks that we fixed beforehand. Its measurements are mostly of small molecules, and its desorptions mostly of weakly bound ones, near 200 K. The 55 free-energy barriers to desorption from metals were 22% off, mostly too high, which passes, but is no better than guessing one value for all (rev-vdW-DF2 was 30% off, mostly too low, and misses). Without Au and Ag r²SCAN+rVV10's error is 32%, which would miss. The 31 on bare oxides and graphite were 18% off, which passes (rev-vdW-DF2 was 29% off, and misses). The 20 prefactors of desorption were 1.5 decades off, mostly too high, which only just passes, but is no better than guessing one value for all. The 16 free-energy barriers to a first reaction on metals were 26% off, mostly too low, which misses (rev-vdW-DF2 was 26% off, mostly too low, and misses). The 14 free-energy barriers to a layer's decomposition on metals were 51% off, mostly too high, which misses, and is no better than guessing one value for all (rev-vdW-DF2 was 50% off, and misses). The worst was four times too high, in a perfect layer that left its fragments no free site, and 3 more layers gave no value. The 10 chances that a precursor reacts at a collision were 4.2 decades off, too high in 8, which misses, and is no better than guessing one value for all (rev-vdW-DF2 was 4.0 decades off, too high in 8, and misses). About half of those references are our estimates from the dose that saturates a face, whereas the calculation is for its best site. The 12 chances that H₂ or CH₄ reacts at a collision with a metal were 1.6 decades off, too high in 12, which passes (rev-vdW-DF2 was 1.0 decades off, too high in 10, and passes). The 43 full layers' densities were 27% off, which misses. On metals the outcome was right for 42 of 43 molecules that react on heating, and 18 of 27 that leave whole, which misses. Another 5 of its slowest cases hadn't ended. No rate was checked for a precursor of Mo, Ru or Hf, on a native oxide, or for any precursor on a layer. The SiO₂ slab isn't in its lowest form. The values here count from the slab as it was prepared, unless they say otherwise.", "definitions": "Energies are electronic ones, in eV, with no zero-point term. A binding energy, a top and a reaction energy count from the surface and the molecule apart, and are negative where they lie lower. A reaction's top is its highest saddle, or what stands in for one, and its products may lie higher still. Its barrier is that top above the whole molecule's bound state, as it's given. No barrier was searched between that state and the gas or a path's start, so the desorption barrier is taken as the binding's size. A reaction's values are those of the site where its path was followed, and its product may lie lower at another. A table of the fastest reaction's rates takes each method's own fastest at each temperature. A star marks what is bound to the surface, and ·H a molecule or ligand that has taken up a hydrogen.", "rates": {"about": "Rates are by transition-state theory, from each named method's energies on r²SCAN+rVV10's structures, with a value for each temperature. The spread is the range of the methods' logarithms. rev-vdW-DF2 and optB88-vdW are close kin, so their agreement shows little. Gases are ideal, with their translation, rigid rotation, symmetry number and spin. Calculated vibrations are r²SCAN+rVV10's harmonic ones, of the whole molecule and of the surface's light atoms that it engages. A small imaginary one counts as real, and any under 50 cm⁻¹ is raised to that. Estimated vibrations come from a rule of ours, which turns a gas's rigid motions into soft vibrations and is fitted to calculated ones, so their prefactors are only typical ones. On 919 calculated states, most of them outside that fit, it misses the free energy's thermal part by 12% on average (about 13-fold in a rate at 280 °C), and by far more with bulky ligands, so it's shifted to match a like calculated state where there is one. Where H₂ meets a precursor's fragment, the estimate for a top or an added product is instead the median of the like calculated ones, which misses those by 7% on average. Every site is taken to cover 0.2 nm², to match the calculated one, to ignore its neighbours and to trap each molecule that strikes it while it's empty. Desorption follows from that by detailed balance. “At once” marks a constant over kT/h, about 10¹³ s⁻¹, where this theory fails and no spread is given. A reaction's rate is how fast an unreacted site is converted for good, if that were its only reaction. A product can fall back until its by-product leaves, or until a further step uses it up, which is assumed to take a second. Only the time that a site spends unreacted is counted, so a rate can exceed that step's. An H atom that splits off an arriving molecule on a metal is assumed not to return. The rate includes the wait for a molecule, so it can't exceed the collisions, and methods that all reach that limit may still differ on the barrier. Tunnelling, other conformers and a weakly bound molecule's free gliding are left out, so the spread isn't the whole error. These are single steps on an ideal face, and not rates of growth.", "celsius": [150, 250, 350], "pressures_Pa": {"precursor": 10, "co-reactant": 100}}, "surfaces": {"TiN(100)": {"is": "bare TiN(100)", "work_function_eV": {"r²SCAN+rVV10": 2.79}}, "SiO₂": {"is": "amorphous SiO₂ with 4.1 OH per nm²", "note": "This is one patch of 1.5 nm² of one glass, whose sites differ from each other and from other patches'. It has strained small rings, and hollows about 5 Å deep.", "slab's_band_edges_from_the_vacuum_eV": {"r²SCAN+rVV10": {"highest_filled": -8.15, "lowest_empty": -1.93}, "HSE06-D3(BJ)": {"highest_filled": -9.09, "lowest_empty": -1.75}}}}, "precursor_on_the_clean_surfaces": {"TiN(100)": {"cell": "1.16 nm², 104 atoms before the gas, 3×3 k-points and 540 eV", "whole_molecule": {"held_by": "1 bond between its N and the face's Ti and 3 bonds between its O and the face's Ti", "shortest_distances_Å": {"its N to the face's Ti": 1.99, "its O to the face's Ti": 2.03}, "its_most_stretched_bond": "N–O, by 11%", "bader_charge_of_the_bound_molecule_e": -1.47, "binding_energy_eV": {"r²SCAN+rVV10": -2.95, "rev-vdW-DF2": -2.28, "optB88-vdW": -2.58, "spread": "0.67 eV (23%)"}, "vibrations": "calculated", "desorption": {"log10_prefactor_per_second_at_250_C": 20.6, "log10_rate_constant_per_second": {"r²SCAN+rVV10": [-14.1, -7.4, -2.9], "rev-vdW-DF2": [-6.1, -0.9, 2.5], "optB88-vdW": [-9.7, -3.9, 0.1], "spread": [8.0, 6.5, 5.4]}}}, "fastest_reaction_by_r²SCAN+rVV10_at_250_C": {"equation": "Mo(MeCp)(CO)₂(NO) → O* + C₈H₇MoNO₂*", "doubts": ["Some of these results are doubtful; see the notes after them."], "sort": "scission of its N–O bond", "lengths_at_its_top_Å": {"N–O, parting": 1.73}, "bader_charge_of_the_gas's_atoms_at_its_end_e": -2.4, "barrier_eV": {"r²SCAN+rVV10": 0.44, "rev-vdW-DF2": 0.52, "optB88-vdW": 0.47, "spread": "0.08 eV (18%)"}, "top_eV": {"r²SCAN+rVV10": -2.51, "rev-vdW-DF2": -1.76, "optB88-vdW": -2.12, "spread": "0.75 eV (30%)"}, "reaction_energy_eV": {"r²SCAN+rVV10": -4.46, "rev-vdW-DF2": -3.53, "optB88-vdW": -3.98, "spread": "0.93 eV (21%)"}, "vibrations": "calculated", "log10_prefactor_per_second_at_250_C": 13.2, "notes_on_the_results": {"doubts": ["Its reaction energy is that of a lower form of the product, to which no way was calculated."]}}, "log10_rate_of_the_fastest_reaction_per_site_per_second": {"r²SCAN+rVV10": [4.2, 4.2, 4.1], "rev-vdW-DF2": [4.2, 4.2, 4.1], "optB88-vdW": [4.2, 4.2, 4.1], "spread": [0.0, 0.0, 0.0]}, "other_reactions": [{"equation": "Mo(MeCp)(CO)₂(NO) → Mo(MeCp)(CO)(NO)* + CO*", "no_result": "DFT followed it, but its top, its product or its rate was unsound, so its values are left out. As calculated it wasn't clearly faster than those that are given, though it might be."}, {"equation": "Mo(MeCp)(CO)₂(NO) → Mo(MeCp)(CO)₂* + NO*", "doubts": ["Some of these results are doubtful; see the notes after them."], "r²SCAN+rVV10": {"reaction_energy_eV": -2.35}, "notes_on_the_results": {"doubts": ["At 250 °C its product mostly falls back.", "Its reaction energy is that of a lower form of the product, to which no way was calculated."]}}]}, "SiO₂": {"cell": "1.45 nm², 101 atoms before the gas, 1×1 k-points and 540 eV", "doubts": ["Some of these results are doubtful; see the notes after them."], "whole_molecule": {"held_by": "2 hydrogen bonds between its O and the face's H", "shortest_distances_Å": {"its O to the face's H": 1.76}, "its_most_stretched_bond": "N–O, by 3%", "bader_charge_of_the_bound_molecule_e": 0.03, "binding_energy_eV": {"r²SCAN+rVV10": -1.17, "rev-vdW-DF2": -1.04, "optB88-vdW": -1.4, "HSE06-D3(BJ)": -1.32, "ωB97M-V": -1.34, "spread": "0.36 eV (31%)"}, "vibrations": "calculated", "desorption": {"log10_prefactor_per_second_at_250_C": 19.3, "log10_rate_constant_per_second": {"r²SCAN+rVV10": [6.5, 9.0, 10.6], "rev-vdW-DF2": [8.1, 10.2, 11.7], "optB88-vdW": [3.7, 6.7, 8.7], "HSE06-D3(BJ)": [4.7, 7.5, 9.4], "ωB97M-V": [4.5, 7.3, 9.2], "spread": [4.4, 3.5, 3.0]}}}, "fastest_reaction_by_r²SCAN+rVV10_at_250_C": {"equation": "O–H* + Mo(MeCp)(CO)₂(NO) → O–Mo(CO)₂(NO)* + MeCpH", "sort": "exchange of its MeCp with the face's O–H", "lengths_at_its_top_Å": {"O–H, parting": 0.98, "H–C, forming": 1.93, "Mo–O, forming": 2.52}, "barrier_eV": {"r²SCAN+rVV10": 1.79, "rev-vdW-DF2": 1.82, "optB88-vdW": 1.83, "HSE06-D3(BJ)": 1.87, "ωB97M-V": 2.08, "spread": "0.29 eV (16%)"}, "top_eV": {"r²SCAN+rVV10": 0.62, "rev-vdW-DF2": 0.78, "optB88-vdW": 0.43, "HSE06-D3(BJ)": 0.54, "ωB97M-V": 0.74, "spread": "0.35 eV (56%)"}, "reaction_energy_with_the_by_product_in_the_gas_eV": {"r²SCAN+rVV10": 0.56, "rev-vdW-DF2": 0.67, "optB88-vdW": 0.36, "HSE06-D3(BJ)": 0.55, "ωB97M-V": 0.63, "spread": "0.31 eV (55%)"}, "desorption_barrier_of_the_by_product_eV": {"r²SCAN+rVV10": 1.0, "rev-vdW-DF2": 0.9, "optB88-vdW": 1.02, "HSE06-D3(BJ)": 0.94, "ωB97M-V": 1.04, "spread": "0.14 eV (14%)"}, "vibrations": "calculated", "log10_prefactor_per_second_at_250_C": 14.2}, "log10_rate_of_the_fastest_reaction_per_site_per_second": {"r²SCAN+rVV10": [-9.2, -7.7, -6.6], "rev-vdW-DF2": [-11.1, -9.2, -7.9], "optB88-vdW": [-7.5, -5.8, -5.0], "HSE06-D3(BJ)": [-8.4, -6.9, -6.0], "ωB97M-V": [-8.6, -7.2, -6.3], "spread": [3.6, 3.4, 2.9]}, "other_reactions": [{"equation": "Mo(MeCp)(CO)₂(NO) → Mo(MeCp)(CO)(NO)* + CO", "doubts": ["Some of these results are doubtful; see the notes after them."], "r²SCAN+rVV10": {"top_eV": 0.8, "reaction_energy_with_the_by_product_in_the_gas_eV": 0.7}, "notes_on_the_results": {"doubts": ["Another proposed path, which might be lower, came to nothing in DFT."]}}], "notes_on_the_results": {"doubts": ["D3's coefficients for Mo switch near these structures, by a step of about 0.09 eV for each such atom, so HSE06-D3(BJ)'s values are less sure."]}}}, "co_reactant_on_the_clean_surface": {"TiN(100)": {"cell": "1.16 nm², 104 atoms before the gas, 3×3 k-points and 510 eV", "whole_molecule": {"held_by": "no bond or hydrogen bond, going by distances", "shortest_distances_Å": {"its H to the face's Ti": 2.24}, "bader_charge_of_the_bound_molecule_e": -0.02, "binding_energy_eV": {"r²SCAN+rVV10": -0.18, "rev-vdW-DF2": -0.12, "optB88-vdW": -0.13, "spread": "0.06 eV (33%)"}, "vibrations": "calculated", "desorption": {"log10_rate_constant_per_second": {"r²SCAN+rVV10": ["at once", "at once", "at once"], "rev-vdW-DF2": ["at once", "at once", "at once"], "optB88-vdW": ["at once", "at once", "at once"]}}}, "fastest_reaction_by_r²SCAN+rVV10_at_250_C": {"equation": "H₂ → H* + H*, on the face's metal atoms", "doubts": ["Some of these results are doubtful; see the notes after them."], "sort": "scission of its H–H bond on the face's metal atoms", "lengths_at_its_top_Å": {"H–H, parting": 1.4}, "bader_charge_of_the_gas's_atoms_at_its_end_e": -1.01, "barrier_eV": {"r²SCAN+rVV10": 1.18, "rev-vdW-DF2": 1.27, "optB88-vdW": 1.26, "spread": "0.09 eV (8%)"}, "top_eV": {"r²SCAN+rVV10": 1.01, "rev-vdW-DF2": 1.16, "optB88-vdW": 1.13, "spread": "0.15 eV (15%)"}, "reaction_energy_eV": {"r²SCAN+rVV10": 0.34, "rev-vdW-DF2": 0.64, "optB88-vdW": 0.52, "spread": "0.30 eV (88%)"}, "vibrations": "calculated", "log10_prefactor_per_second_at_250_C": 12.2, "notes_on_the_results": {"doubts": ["By r²SCAN+rVV10 at 250 °C its H could return within a second, so its rate holds only if that H is carried off."]}}, "log10_rate_of_the_fastest_reaction_per_site_per_second": {"r²SCAN+rVV10": [-7.3, -5.1, -3.6], "rev-vdW-DF2": [-9.1, -6.6, -4.8], "optB88-vdW": [-8.8, -6.3, -4.6], "spread": [1.8, 1.5, 1.2]}, "other_reactions": [{"equation": "H₂ → H* + H*, with one H going to the face's N", "r²SCAN+rVV10": {"top_eV": 0.68, "reaction_energy_eV": 0.59}, "notes_on_the_results": {"doubts": ["At 250 °C its product mostly falls back."]}}]}}, "co_reactant_on_what_the_precursor_leaves_at_250_C": {"SiO₂": {"the_fragment": "It's the product of O–H* + Mo(MeCp)(CO)₂(NO) → O–Mo(CO)₂(NO)* + MeCpH. The fragment is taken as given. By r²SCAN+rVV10 at 250 °C and 10 Pa it forms at 10^-7.7 s⁻¹ for each site. An atom that is called the face's may be the fragment's.", "cell": "1.45 nm², 107 atoms before the gas, 1×1 k-points and 540 eV", "whole_molecule": {"held_by": "no bond or hydrogen bond, going by distances", "shortest_distances_Å": {"its H to the face's Mo": 2.08}, "its_most_stretched_bond": "H–H, by 4%", "bader_charge_of_the_bound_molecule_e": 0.01, "binding_energy_eV": {"r²SCAN+rVV10": -0.31, "rev-vdW-DF2": -0.26, "optB88-vdW": -0.26, "HSE06-D3(BJ)": -0.32, "ωB97M-V": -0.34, "spread": "0.08 eV (26%)"}, "vibrations": "calculated", "desorption": {"log10_prefactor_per_second_at_250_C": 14.9, "log10_rate_constant_per_second": {"r²SCAN+rVV10": [12.5, 12.9, "at once"], "rev-vdW-DF2": ["at once", "at once", "at once"], "optB88-vdW": ["at once", "at once", "at once"], "HSE06-D3(BJ)": [12.4, 12.9, "at once"], "ωB97M-V": [12.1, 12.6, 13.0]}}}, "fastest_reaction_by_r²SCAN+rVV10_at_250_C": {"equation": "Mo(CO)₂(NO)* + H₂ → Mo(CO)(NO)(H₂)* + CO", "doubts": ["Some of these results are doubtful; see the notes after them."], "sort": "displacement of the fragment's CO", "lengths_at_its_top_Å": {"Mo–C, parting": 3.67, "Mo–H, forming": 1.73}, "barrier_eV": {"r²SCAN+rVV10": 1.64, "rev-vdW-DF2": 1.67, "optB88-vdW": 1.64, "HSE06-D3(BJ)": 1.52, "ωB97M-V": 1.22, "spread": "0.45 eV (27%)"}, "top_eV": {"r²SCAN+rVV10": 1.33, "rev-vdW-DF2": 1.42, "optB88-vdW": 1.38, "HSE06-D3(BJ)": 1.2, "ωB97M-V": 0.88, "spread": "0.54 eV (41%)"}, "reaction_energy_with_the_by_product_in_the_gas_eV": {"r²SCAN+rVV10": 1.46, "rev-vdW-DF2": 1.47, "optB88-vdW": 1.54, "HSE06-D3(BJ)": 1.33, "ωB97M-V": 1.03, "spread": "0.51 eV (35%)"}, "desorption_barrier_of_the_by_product_eV": {"r²SCAN+rVV10": 0.33, "rev-vdW-DF2": 0.28, "optB88-vdW": 0.38, "HSE06-D3(BJ)": 0.2, "ωB97M-V": 0.29, "spread": "0.18 eV (55%)"}, "vibrations": "calculated", "log10_prefactor_per_second_at_250_C": 13.2, "notes_on_the_results": {"doubts": ["Its saddle is very loose, or another motion's."]}}, "log10_rate_of_the_fastest_reaction_per_site_per_second": {"r²SCAN+rVV10": [-12.1, -8.9, -6.8], "rev-vdW-DF2": [-13.1, -9.7, -7.5], "optB88-vdW": [-12.6, -9.4, -7.2], "HSE06-D3(BJ)": [-10.6, -7.7, -5.8], "ωB97M-V": [-6.7, -4.6, -3.2], "spread": [6.4, 5.1, 4.3]}, "other_reactions": [{"equation": "Mo(CO)₂(NO)* + H₂ → MoH(CO)₂(NO)* + H*, with that H on an atom that held the fragment", "r²SCAN+rVV10": {"top_eV": 0.67, "reaction_energy_eV": 0.55}, "notes_on_the_results": {"doubts": ["At 250 °C its product mostly falls back."]}}]}}, "comparison": {"about": "These are calculated steps on ideal slabs, and no forecast of whether or where a film grows, even where the methods agree. A rule that we built on such steps called 22 of 50 published cases of selective deposition rightly (44%), where always saying “no selectivity” gets 25. What follows comes from the same states as the rates above. The precursor's uptake is how often an empty site gains it for at least a second. Where the bound molecule stays that long, every collision is assumed to count, less any that a calculated saddle before that state turns back. Otherwise it's the collisions times the chance of its likeliest reaction that leaves its central atom there. It has a range where a product can fall back or carry that atom off, or where the whole molecule, if it ignored its neighbours, would fill most sites but leaves within a second, as the further step that uses that state up takes a second or no time. Where r²SCAN+rVV10 has a by-product leave within that second, its calculated exit is the further step, and gives no range.", "log10_of_the_precursor's_uptake_on_TiN(100)_over_that_on_SiO₂": {"r²SCAN+rVV10": [13.4, 11.8, 10.7], "rev-vdW-DF2": [15.3, 13.4, 12.0], "optB88-vdW": ["0.0 to 11.1", 9.9, 9.1], "spread": [15.3, 3.5, 2.9]}, "at_250_C": "By r²SCAN+rVV10, on TiN(100) the precursor binds by 3.0 eV and stays, and is assumed to be taken up at every collision, which is an upper limit, as any barrier on its way in is left out. On SiO₂ the precursor is taken up by reacting (O–H* + Mo(MeCp)(CO)₂(NO) → O–Mo(CO)₂(NO)* + MeCpH), at about 10^-8 s⁻¹. Its calculated uptake is at least tenfold faster on TiN(100) by all 3 methods."}, "run_times": {"about": "Measured hours of all the calculations that this pair draws on, most of which other records share. A card is a GPU.", "programs": ["dft", "dft", "PET-MAD-S 1.6.0", "simple-dftd3 1.7"], "r²SCAN+rVV10": {"core_hours": 1062.34}, "rev-vdW-DF2": {"core_hours": 58.67}, "optB88-vdW": {"core_hours": 73.34}, "HSE06-D3(BJ)": {"core_hours": 53.0, "card_hours": 0.01}, "ωB97M-V": {"core_hours": 202.15, "card_hours": 0.01}, "searches, and other runs": {"core_hours": 247.01, "card_hours": 0.11}}}